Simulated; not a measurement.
{"formula": "Am2O2Se", "space_group": "P-3m1", "property": "Bader charges", "method": {"name": "r²SCAN, with Bader's analysis of the density", "program": "our DFT code", "known_error": "In our tests on over 100 crystals, our DFT code's and VASP's mean charges of an element differed by 0.01 e in the median, and by about 0.3 e at most, in perchlorates, where our DFT code's match a calculation with all the electrons."}, "notes": ["A Bader charge is not an oxidation state: in a salt it's usually smaller, and in an alloy it also counts how the atoms share the space.", "Our own script averages the atoms' charges, and gives any maximum of the density on a bond between two like atoms of a non-metal or metalloid to those atoms.", "Electrons between the atoms, as in an electride, count as an atom's unless the density has a maximum there.", "The values leave out spin–orbit coupling.", "The remaining notes are on the crystal's structure and ground state.", "Nearly all the compounds of Am from which the hull is built are copies of like elements' compounds, so a missing competing phase is likelier than usual.", "A partly filled 5f shell has several states in r²SCAN, and a calculation can end in one that is up to 0.1 eV per atom above the lowest, with another gap and another ranking of the magnetic orders. In our tests against measurement, r²SCAN bound trivalent americium too weakly, by about 0.8 eV for each Am atom, and tetravalent by 0.4. So it can make americium divalent where it really isn't.", "The ground state's moments on americium are the spins alone, without the orbital moments that spin–orbit coupling brings. In trivalent americium, the usual kind, the orbital moment cancels the spin, so americium may really have no moment.", "r²SCAN can give a metal moments that are too large, or that the real one lacks, and can choose the wrong order."], "caution": "The crystal's structure or ground state is in some doubt; see the notes after the results.", "structure": {"cell": {"a": 3.947, "c": 6.961}, "sites": [["Am", "2d", "1/3", "2/3", 0.2878], ["O", "2d", "1/3", "2/3", 0.623], ["Se", "1a", 0, 0, 0]], "relaxed_in": "r²SCAN", "starting_structure": "a guess, made by putting other elements into another crystal's structure, with its cell estimated from like compounds, by learned potentials and a fit to DFT's volumes"}, "values": {"mean_charges_e": {"Am": 1.92, "O": -1.32, "Se": -1.2}, "mean_basin_volumes_Å3": {"Am": 18.8, "O": 13.6, "Se": 29.1}}, "ground_state": {"method": "r²SCAN", "program": "our DFT code", "energy_above_hull_meV_per_atom": 0, "magnetic_order": "ferromagnetic"}, "notes_on_the_results": {"notes": ["The remaining notes are on the crystal's structure and ground state.", "One compound that might be among its lowest competing phases, Am₁₀OSe₁₄ (structure by analogy, space group I4_1/acd, with 100 atoms in its primitive cell), went uncalculated, so the energy above the hull may be too low.", "r²SCAN puts the filled 5f levels of americium too high and the empty ones too low, which can close a gap, and then makes its magnetic order unreliable. Such salts are usually insulators, so the real crystal may well have a gap.", "Spin–orbit coupling takes the ground state's density of states at the Fermi level from 0.56 to 1.09 per eV per atom. So large a change may come from a sharp peak, and is then unreliable."]}, "run_times": {"this_property": ["Our DFT code, r²SCAN single point with Bader charges (5 atoms, 1,352 k-points, spin-polarised): 98 s on 4 vCPUs (Intel Xeon)."]}}